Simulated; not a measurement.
{"material": "amorphous SiO₂/largely crystalline HfO₂ with an oxide layer of 75% Nb and 25% Dy", "family": "dipole layers between amorphous silica and largely crystalline hafnia", "design": {"dopant": "Dy", "codopant": "Nb", "share": 75}, "added_cations_1e14_per_cm2": {"Dy": 1.81, "Nb": 5.44}, "method": "Learned potentials made this structure. NEP89 quenched the two films, and PET-MAD relaxed them, and then, with every mass set to 25 u, melted the middle of the stack at 5000 K, held it at 3200 K for 4.5 ps, cooled it to 1400 K in 9 ps and then to 100 K, and relaxed it. r²SCAN in our DFT code at 500 eV (PAW, Γ point, dipole correction) then relaxed it for up to 12 steps, towards 0.12 eV/Å. Atoms tagged 0 stayed where the potentials put them, and those tagged 2 moved as one body. The undoped stacks' and crystalline oxides' values were calculated beforehand in our DFT code, with the same PAW files. A threshold shift is the vacuum step of a blank, which is the same stack with a layer of HfO₂, less this stack's. The learned potential is poor for open 4f shells, so it melted Y in place of Dy, and only the DFT relaxation tells the two apart. There Dy is trivalent, with its 4f electrons held in the core, so their levels are left out of the gap.", "check_against_measurements": "This method missed its check: for six elements, differences between mean shifts were 0.32 V off, where 0.25 was allowed and predicting no change gives 0.44. That supports a large change's direction, and not its size. The other quantities are unchecked. Measured with Dy alone, in other stacks: about −0.25 V from a 1 nm cap, of which an unknown share reached the interface (Van Elshocht et al., Journal of Vacuum Science and Technology B 27, 209, 2009). No measured shift was compared for Nb.", "limits": "There is no silicon channel, gate metal or fixed charge, and the layer was put at the interface by hand. The potentials have no explicit long-range electrostatics. PET-MAD's energies favour large dipoles more than r²SCAN's do, so it probably exaggerates differences between layers. The slab's free faces can set its gap. The melt's height is fixed by an assumed volume for each oxide, which the added thickness mostly repeats.", "note": "This is one small glass. Its step scatters from glass to glass by 0.6 to 1.2 V, depending on the layer, so only the mean of many is a prediction. A state's shares are as our DFT code divides it among the atoms, and another division would give other shares.", "caution": "Some of these results are doubtful; see the notes after them.", "zero_of_the_shifts": "The blank only adds HfO₂ to HfO₂, which should shift nothing, yet its vacuum step lies 0.26 ± 0.05 V from that of the stack with no layer, for an unknown cause. So the zero of these shifts is unsure by about that much, and those from the blank were mostly more negative than the measured ones. This layer's mean shift is negative from the blank and positive from the stack with no layer, so the calculation doesn't show which way it moves a threshold.", "threshold_shift_of_all_cells_V": {"mean": -0.151, "standard_error": 0.07, "cells": 128, "mean_from_the_stack_with_no_layer": 0.113}, "r2SCAN": {"vacuum_step_hafnia_less_silica_eV": -1.194, "slab_gap_eV": 3.466, "highest_filled_state_shares": {"Si": 0.0, "O": 0.95, "Hf": 0.04, "Nb": 0.0, "Dy": 0.0}, "lowest_empty_state_shares": {"Si": 0.0, "O": 0.32, "Hf": 0.02, "Nb": 0.63, "Dy": 0.01}, "threshold_shift_V": -0.601, "largest_force_left_eV_per_angstrom": 0.074, "dopants": {"Dy": {"effective_coordination_number": 6.46, "oxygen_bond_angstrom": 2.294, "share_of_its_oxygens_on_Si": 0.0, "share_of_its_oxygens_on_Hf": 0.64}, "Nb": {"effective_coordination_number": 4.78, "oxygen_bond_angstrom": 1.922, "share_of_its_oxygens_on_Si": 0.09, "share_of_its_oxygens_on_Hf": 0.48}}, "Si_O_Si_bridges": 47, "oxygens_on_one_Si": 2, "O_O_bonds": 0}, "structure_from_the_learned_potentials": {"cell_angstrom": [10.5, 10.5, 30.0], "elements": "Si O O Si O O Si O O O O O O O O O O O Si Si O Si O O O O Si Si O O Si O O Si Si O Si O Si Si O O O O Si Si O O O O O O O Si Si O O O Si Si Si O O Si O O O Si O O O Si O O O O Hf O O O O Hf O O O O Hf O O O O O O Hf O Hf O O Hf O O O O Hf Hf Hf Hf Hf O Hf Hf Hf Hf O Hf Hf Hf O Hf O O O O Hf O Hf O O O O O O O O O O Hf O O Hf O Hf O O O O O O O O O O Nb Nb O Dy O O O O O O Nb O Nb O O Nb Dy Nb", "tags": "00100110100011011001000010011011101100100111100001101101110010010111010111121121111211222212122221221222112121112122112211122111221212221122211211111111111111111111111111", "positions_angstrom": [[9.808, 4.388, 6.22], [6.827, 3.411, 8.014], [9.78, 6.587, 12.188], [0.954, 9.727, 6.668], [6.502, 7.398, 5.672], [4.684, 6.739, 10.269], [2.99, 4.49, 9.344], [2.878, 5.903, 8.576], [8.493, 7.52, 10.021], [0.759, 0.532, 5.682], [5.803, 4.938, 6.224], [9.678, 7.114, 7.676], [2.938, 8.972, 16.753], [4.44, 0.926, 11.725], [9.866, 4.404, 7.835], [2.989, 8.38, 9.29], [9.751, 1.259, 12.106], [4.779, 7.23, 7.509], [6.358, 0.833, 6.656], [8.752, 0.182, 11.395], [8.28, 4.0, 5.826], [10.03, 7.358, 6.112], [0.396, 3.266, 5.728], [7.738, 0.859, 7.554], [6.166, 4.441, 10.524], [0.888, 8.255, 5.986], [6.811, 3.658, 6.418], [9.638, 7.847, 11.136], [2.361, 9.854, 11.363], [4.859, 0.7, 7.372], [0.115, 3.996, 9.186], [0.754, 7.636, 15.627], [6.348, 2.715, 12.433], [3.263, 0.778, 7.806], [5.825, 3.407, 9.3], [3.126, 4.754, 10.943], [3.914, 7.117, 8.852], [10.159, 9.804, 7.69], [5.962, 1.455, 11.483], [6.037, 6.415, 6.867], [4.265, 3.652, 8.833], [0.296, 3.847, 12.378], [6.032, 1.92, 9.931], [1.673, 3.7, 8.936], [3.737, 6.16, 11.522], [0.844, 1.93, 6.533], [7.196, 6.24, 8.026], [6.655, 10.052, 5.675], [10.175, 5.834, 5.546], [1.84, 1.864, 11.542], [10.42, 5.273, 10.169], [2.39, 1.992, 7.096], [0.517, 8.234, 10.385], [2.966, 0.81, 11.01], [7.415, 8.677, 6.069], [9.129, 9.179, 11.92], [10.179, 2.734, 10.107], [3.168, 0.95, 9.41], [9.21, 0.554, 8.202], [8.287, 7.394, 8.444], [0.3, 2.394, 11.583], [6.299, 2.237, 5.811], [8.869, 8.301, 5.425], [2.096, 8.43, 10.659], [10.222, 1.77, 7.732], [8.443, 4.307, 11.647], [7.147, 0.352, 11.781], [6.883, 4.192, 11.985], [7.6, 8.695, 7.711], [8.957, 0.29, 9.782], [2.43, 9.941, 7.336], [9.876, 5.029, 11.684], [3.926, 6.517, 15.721], [3.733, 1.591, 14.529], [6.266, 5.492, 20.87], [6.243, 9.041, 24.564], [6.269, 4.216, 19.078], [2.793, 7.996, 20.487], [2.745, 9.044, 24.566], [9.732, 2.771, 20.734], [9.784, 8.078, 20.646], [9.748, 9.578, 19.157], [6.122, 2.774, 20.493], [4.49, 6.638, 22.562], [0.829, 5.606, 19.141], [3.254, 1.182, 16.924], [4.488, 2.641, 24.138], [9.741, 6.602, 24.523], [0.992, 9.363, 22.753], [2.741, 3.789, 24.575], [7.886, 5.589, 18.881], [6.239, 1.348, 24.509], [2.195, 5.255, 17.14], [2.742, 10.478, 23.032], [0.984, 1.393, 22.553], [6.244, 10.479, 23.036], [4.487, 1.388, 22.552], [9.909, 9.869, 17.098], [9.743, 10.483, 23.039], [9.743, 9.046, 24.57], [9.596, 5.484, 20.926], [4.492, 9.361, 22.747], [7.992, 1.392, 22.556], [4.493, 7.895, 24.142], [1.049, 1.67, 20.388], [7.974, 1.618, 20.422], [0.989, 2.641, 24.143], [2.547, 4.42, 19.035], [6.236, 3.789, 24.565], [1.026, 7.018, 20.533], [8.002, 6.88, 20.475], [9.671, 4.197, 19.316], [7.994, 7.895, 24.143], [6.233, 8.02, 20.529], [6.24, 5.229, 23.042], [2.74, 5.23, 23.048], [4.503, 6.804, 20.368], [2.977, 2.74, 20.132], [0.992, 7.897, 24.148], [9.74, 1.35, 24.513], [4.456, 5.291, 19.021], [2.767, 0.329, 20.911], [5.018, 3.966, 15.197], [9.742, 5.232, 23.049], [7.995, 6.641, 22.561], [6.32, 9.42, 19.06], [9.706, 0.28, 20.878], [6.31, 0.233, 20.92], [7.992, 4.115, 22.756], [7.996, 9.364, 22.75], [2.684, 5.479, 20.864], [2.742, 6.602, 24.519], [8.152, 8.117, 18.736], [2.738, 1.347, 24.504], [0.991, 4.116, 22.761], [6.245, 6.599, 24.513], [7.92, 6.951, 17.001], [0.933, 0.258, 19.016], [4.487, 4.112, 22.75], [7.99, 2.643, 24.143], [9.739, 3.792, 24.575], [4.532, 1.456, 20.461], [4.72, 0.151, 18.942], [0.988, 6.644, 22.565], [5.097, 3.018, 17.899], [8.889, 10.433, 14.513], [6.722, 5.165, 13.26], [0.889, 8.044, 18.555], [1.256, 10.269, 14.747], [4.558, 9.558, 15.024], [4.334, 5.955, 12.985], [6.436, 8.832, 16.993], [4.594, 8.054, 16.411], [2.99, 0.145, 15.383], [8.034, 3.057, 18.86], [6.906, 9.706, 14.974], [7.978, 0.18, 18.967], [6.478, 5.776, 16.471], [9.704, 5.858, 17.07], [4.623, 7.962, 18.497], [2.534, 7.246, 11.66], [0.862, 3.131, 18.858], [0.916, 6.61, 17.135], [6.234, 1.252, 15.827], [10.104, 9.383, 15.382], [5.981, 7.603, 14.75], [8.594, 8.055, 15.491], [4.845, 2.349, 16.122], [2.774, 9.548, 18.886], [5.456, 5.772, 14.582]]}, "structure_after_r2SCAN": {"cell_angstrom": [10.5, 10.5, 30.0], "elements": "Si O O Si O O Si O O O O O O O O O O O Si Si O Si O O O O Si Si O O Si O O Si Si O Si O Si Si O O O O Si Si O O O O O O O Si Si O O O Si Si Si O O Si O O O Si O O O Si O O O O Hf O O O O Hf O O O O Hf O O O O O O Hf O Hf O O Hf O O O O Hf Hf Hf Hf Hf O Hf Hf Hf Hf O Hf Hf Hf O Hf O O O O Hf O Hf O O O O O O O O O O Hf O O Hf O Hf O O O O O O O O O O Nb Nb O Dy O O O O O O Nb O Nb O O Nb Dy Nb", "tags": "00100110100011011001000010011011101100100111100001101101110010010111010111121121111211222212122221221222112121112122112211122111221212221122211211111111111111111111111111", "positions_angstrom": [[9.808, 4.388, 6.22], [6.827, 3.411, 8.014], [9.844, 6.634, 12.173], [0.954, 9.727, 6.668], [6.502, 7.398, 5.672], [4.671, 6.732, 10.263], [2.978, 4.48, 9.324], [2.878, 5.903, 8.576], [8.506, 7.537, 10.022], [0.759, 0.532, 5.682], [5.803, 4.938, 6.224], [9.678, 7.114, 7.676], [2.45, 9.002, 16.247], [4.438, 0.965, 11.689], [9.866, 4.404, 7.835], [3.004, 8.394, 9.279], [9.694, 1.302, 12.066], [4.779, 7.23, 7.509], [6.358, 0.833, 6.656], [8.726, 0.182, 11.389], [8.28, 4.0, 5.826], [10.03, 7.358, 6.112], [0.396, 3.266, 5.728], [7.738, 0.859, 7.554], [6.157, 4.408, 10.534], [0.888, 8.255, 5.986], [6.811, 3.658, 6.418], [9.667, 7.877, 11.118], [2.407, 9.858, 11.38], [4.859, 0.7, 7.372], [0.113, 4.019, 9.182], [0.253, 7.898, 15.105], [6.458, 2.627, 12.363], [3.263, 0.778, 7.806], [5.822, 3.405, 9.288], [3.093, 4.743, 10.923], [3.914, 7.117, 8.852], [10.159, 9.804, 7.69], [5.969, 1.424, 11.397], [6.037, 6.415, 6.867], [4.265, 3.652, 8.833], [0.281, 3.86, 12.364], [6.02, 1.901, 9.862], [1.662, 3.692, 8.917], [3.681, 6.162, 11.478], [0.844, 1.93, 6.533], [7.196, 6.24, 8.026], [6.655, 10.052, 5.675], [10.175, 5.834, 5.546], [1.797, 1.864, 11.484], [10.443, 5.299, 10.164], [2.39, 1.992, 7.096], [0.516, 8.314, 10.341], [2.956, 0.83, 10.996], [7.415, 8.677, 6.069], [9.159, 9.195, 11.937], [10.131, 2.774, 10.095], [3.163, 0.95, 9.403], [9.21, 0.554, 8.202], [8.287, 7.394, 8.444], [0.265, 2.416, 11.558], [6.299, 2.237, 5.811], [8.869, 8.301, 5.425], [2.096, 8.46, 10.632], [10.222, 1.77, 7.732], [8.425, 4.434, 11.679], [7.086, 0.252, 11.652], [6.883, 4.159, 11.993], [7.6, 8.695, 7.711], [8.966, 0.277, 9.779], [2.43, 9.941, 7.336], [9.894, 5.073, 11.682], [3.656, 6.479, 15.5], [3.358, 1.535, 14.162], [5.786, 5.819, 20.338], [5.777, 9.396, 24.054], [5.813, 4.553, 18.51], [2.317, 8.327, 19.99], [2.279, 9.399, 24.056], [9.261, 3.116, 20.246], [9.32, 8.434, 20.158], [9.293, 9.901, 18.651], [5.683, 3.107, 19.991], [4.023, 6.993, 22.051], [0.354, 5.926, 18.64], [2.721, 1.064, 16.476], [4.022, 2.996, 23.628], [9.275, 6.957, 24.012], [0.525, 9.718, 22.242], [2.275, 4.144, 24.065], [7.47, 5.915, 18.448], [5.773, 1.703, 23.998], [1.642, 5.55, 16.62], [2.276, 10.833, 22.522], [0.518, 1.748, 22.043], [5.777, 10.834, 22.526], [4.021, 1.743, 22.042], [9.552, 10.215, 16.586], [9.276, 10.838, 22.528], [9.277, 9.401, 24.06], [9.16, 5.833, 20.434], [4.026, 9.716, 22.236], [7.526, 1.747, 22.046], [4.027, 8.25, 23.632], [0.583, 1.992, 19.893], [7.508, 1.965, 19.916], [0.523, 2.996, 23.632], [2.06, 4.731, 18.54], [5.77, 4.144, 24.055], [0.555, 7.353, 20.027], [7.562, 7.227, 19.986], [9.203, 4.52, 18.824], [7.528, 8.25, 23.633], [5.784, 8.343, 20.04], [5.774, 5.584, 22.531], [2.274, 5.585, 22.538], [4.025, 7.09, 19.885], [2.472, 3.085, 19.681], [0.526, 8.252, 23.637], [9.273, 1.705, 24.003], [3.969, 5.566, 18.509], [2.311, 0.669, 20.387], [4.519, 3.829, 14.943], [9.275, 5.587, 22.539], [7.529, 6.996, 22.05], [5.884, 9.761, 18.62], [9.242, 0.621, 20.367], [5.848, 0.576, 20.408], [7.526, 4.47, 22.245], [7.529, 9.718, 22.24], [2.216, 5.814, 20.353], [2.276, 6.957, 24.009], [7.723, 8.407, 18.195], [2.271, 1.702, 23.993], [0.524, 4.471, 22.25], [5.778, 6.954, 24.003], [7.361, 7.138, 16.548], [0.472, 0.571, 18.532], [4.021, 4.467, 22.24], [7.524, 2.998, 23.632], [9.273, 4.147, 24.065], [4.076, 1.831, 19.913], [4.258, 0.425, 18.458], [0.521, 6.998, 22.055], [4.482, 3.094, 17.621], [8.352, 10.699, 14.105], [6.582, 5.019, 13.32], [0.397, 8.354, 18.051], [0.838, 10.409, 14.155], [4.142, 9.4, 14.482], [4.279, 5.987, 12.924], [5.91, 9.062, 16.611], [4.163, 8.122, 16.067], [2.559, 0.044, 14.834], [7.576, 3.372, 18.347], [6.456, 9.764, 14.571], [7.524, 0.492, 18.465], [6.101, 5.465, 16.427], [9.175, 6.142, 16.563], [4.123, 8.197, 18.068], [2.479, 7.242, 11.609], [0.388, 3.441, 18.355], [0.388, 6.907, 16.639], [5.718, 1.166, 15.647], [9.635, 9.657, 14.897], [5.891, 7.41, 14.872], [8.166, 8.356, 15.146], [4.298, 2.21, 15.931], [2.295, 9.866, 18.364], [5.201, 5.543, 14.573]]}, "notes_on_the_results": {"known_limit": "Where our DFT code holds a lanthanide's 4f shell in the core, it uses pslibrary's PAW files with an added f projector. That projector was set by agreement with VASP, so a repeat in VASP isn't wholly independent. "}, "run_times": ["melt and quench of 2 cells with the learned potential PET-MAD, 64 runs (170 atoms): 2,602 to 6,623 s each on 4 vCPUs (AMD EPYC, Intel Xeon).", "r²SCAN relaxation in our DFT code, 128 runs (170 atoms): 112 to 731 s each on 16 vCPUs (AMD EPYC, Intel Xeon).", "HSE06 single point in our DFT code, 4 runs (170 atoms): 587 to 910 s each on 16 vCPUs (AMD EPYC, Intel Xeon)."]}